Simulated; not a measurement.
{"material": "amorphous SiO₂/largely crystalline HfO₂ with an oxide layer of 50% P and 50% W", "family": "dipole layers between amorphous silica and largely crystalline hafnia", "design": {"dopant": "W", "codopant": "P", "share": 50}, "added_cations_1e14_per_cm2": {"P": 3.63, "W": 3.63}, "method": "Learned potentials made this structure. NEP89 quenched the two films, and PET-MAD relaxed them, and then, with every mass set to 25 u, melted the middle of the stack at 5000 K, held it at 3200 K for 4.5 ps, cooled it to 1400 K in 9 ps and then to 100 K, and relaxed it. r²SCAN at 500 eV (PAW, Γ point, dipole correction) then relaxed it for up to 12 steps, towards 0.12 eV/Å. Atoms tagged 0 stayed where the potentials put them, and those tagged 2 moved as one body. The undoped stacks' and crystalline oxides' values were calculated beforehand in the DFT code, with the same PAW files. A threshold shift is the vacuum step of a blank, which is the same stack with a layer of HfO₂, less this stack's. In trials with P alone, no chain of bonds joined the silica to the hafnia in 3 of 16 cells. The shift of such a cell is that of two separate faces with the oxide between them, and not of a bonded gate stack.", "check_against_measurements": "This method missed its check: for six elements, differences between mean shifts were 0.32 V off, where 0.25 was allowed and predicting no change gives 0.44. That supports a large change's direction, and not its size. The other quantities are unchecked. No measured shift was compared for P. No measured shift was compared for W.", "limits": "There is no silicon channel, gate metal or fixed charge, and the layer was put at the interface by hand. The potentials have no explicit long-range electrostatics. PET-MAD's energies favour large dipoles more than r²SCAN's do, so it probably exaggerates differences between layers. The slab's free faces can set its gap. The melt's height is fixed by an assumed volume for each oxide, which the added thickness mostly repeats.", "note": "This is one small glass. Its step scatters from glass to glass by 0.6 to 1.2 V, depending on the layer, so only the mean of many is a prediction. A state's shares are as the DFT code divides it among the atoms, and another division would give other shares.", "zero_of_the_shifts": "The blank only adds HfO₂ to HfO₂, which should shift nothing, yet its vacuum step lies 0.26 ± 0.05 V from that of the stack with no layer, for an unknown cause. So the zero of these shifts is unsure by about that much, and those from the blank were mostly more negative than the measured ones.", "threshold_shift_of_all_cells_V": {"mean": -0.335, "standard_error": 0.097, "cells": 124, "mean_from_the_stack_with_no_layer": -0.058}, "r2SCAN": {"vacuum_step_hafnia_less_silica_eV": -3.196, "slab_gap_eV": 1.194, "highest_filled_state_shares": {"O": 0.95, "Si": 0.05, "Hf": 0.0, "P": 0.0, "W": 0.0}, "lowest_empty_state_shares": {"O": 0.36, "Si": 0.0, "Hf": 0.03, "P": 0.01, "W": 0.61}, "threshold_shift_V": 1.57, "largest_force_left_eV_per_angstrom": 0.081, "dopants": {"P": {"effective_coordination_number": 3.88, "oxygen_bond_angstrom": 1.535, "share_of_its_oxygens_on_Si": 0.07, "share_of_its_oxygens_on_Hf": 0.57}, "W": {"effective_coordination_number": 4.16, "oxygen_bond_angstrom": 1.811, "share_of_its_oxygens_on_Si": 0.0, "share_of_its_oxygens_on_Hf": 0.56}}, "Si_O_Si_bridges": 48, "oxygens_on_one_Si": 1, "O_O_bonds": 0}, "structure_from_the_learned_potentials": {"cell_angstrom": [10.5, 10.5, 31.0], "elements": "O Si O O O O O O O O O O O Si Si Si O O Si Si O O O O Si Si O Si Si O Si O Si O O O O Si O Si Si O O O Si O O O O O Si O O O O O O O Si O Si O Si O O Si Si Si Si O O O O Hf O O O Hf O O O Hf O O Hf O O Hf Hf O O Hf O O O O Hf O O O O Hf Hf O Hf O Hf Hf O Hf O O O Hf O O Hf O O Hf O O O Hf Hf O Hf O O O O Hf Hf O O Hf O O O O O Hf O O O P O O O O O O O W O O O O O P P O O O O P O O W W O O O W", "tags": "100110001110111100110010000011100110110001111101011010011110000111001100121121222111221122211111122121222221211212221121221121112212211221112221111111111111111111111111111111", "positions_angstrom": [[7.659, 9.139, 12.405], [8.002, 7.991, 6.26], [7.133, 3.147, 7.631], [7.967, 6.511, 9.648], [1.24, 6.334, 10.801], [8.863, 3.274, 5.723], [6.727, 7.056, 5.874], [1.797, 2.548, 8.71], [2.246, 0.111, 17.499], [3.005, 8.358, 12.984], [1.703, 6.211, 13.357], [3.029, 1.208, 6.796], [0.105, 9.866, 18.535], [6.324, 10.078, 12.017], [9.86, 3.407, 11.979], [3.167, 6.862, 13.534], [7.755, 9.486, 5.598], [6.931, 1.698, 5.374], [4.843, 5.001, 11.696], [3.427, 9.77, 12.296], [6.109, 5.636, 8.006], [7.339, 0.576, 7.735], [10.398, 3.377, 10.467], [2.779, 5.827, 8.612], [5.842, 5.8, 6.419], [6.678, 1.872, 8.502], [9.803, 2.257, 8.179], [6.895, 0.259, 6.176], [4.55, 8.942, 9.753], [2.283, 8.278, 19.68], [0.511, 6.245, 12.252], [10.271, 7.116, 8.391], [10.006, 3.238, 6.86], [2.178, 0.362, 12.606], [5.594, 3.563, 11.99], [5.298, 10.439, 6.178], [5.88, 5.762, 10.744], [6.853, 2.569, 11.616], [10.113, 4.796, 7.306], [2.876, 5.554, 7.012], [8.895, 7.682, 9.05], [6.999, 2.255, 10.028], [8.279, 3.198, 12.115], [5.906, 9.716, 10.521], [9.173, 8.795, 11.862], [0.205, 2.092, 12.785], [8.03, 8.326, 7.845], [3.421, 4.898, 10.922], [1.516, 6.285, 6.427], [4.94, 9.975, 12.918], [0.719, 0.647, 11.948], [4.183, 9.732, 8.344], [6.781, 1.118, 12.311], [0.881, 2.665, 6.211], [4.234, 6.1, 6.288], [9.216, 8.737, 10.239], [10.157, 10.014, 12.354], [3.47, 9.872, 10.717], [2.756, 6.211, 10.159], [3.01, 3.944, 6.819], [10.464, 6.344, 6.968], [6.355, 4.455, 5.604], [4.367, 0.51, 7.382], [10.262, 4.828, 12.573], [0.57, 0.937, 10.364], [6.352, 6.47, 9.371], [2.219, 2.569, 7.13], [7.271, 3.165, 6.018], [0.381, 2.25, 9.411], [5.632, 7.847, 9.075], [9.401, 7.14, 5.961], [5.075, 1.674, 8.284], [0.66, 10.232, 21.356], [9.192, 10.096, 25.198], [6.009, 9.59, 20.857], [0.35, 2.173, 21.976], [5.692, 8.632, 23.804], [9.118, 6.086, 21.5], [2.192, 0.855, 23.618], [2.192, 3.381, 23.806], [7.442, 0.89, 25.574], [7.319, 8.525, 19.674], [2.225, 3.292, 20.743], [5.732, 7.162, 19.952], [7.441, 7.514, 24.094], [3.94, 6.14, 25.565], [8.759, 9.732, 20.556], [0.426, 1.719, 15.032], [2.192, 10.098, 25.199], [3.943, 8.948, 25.625], [9.19, 0.85, 23.615], [5.559, 0.989, 21.451], [5.951, 2.125, 19.923], [0.549, 7.005, 18.721], [4.815, 1.2, 17.822], [7.416, 7.208, 22.033], [7.372, 3.282, 19.398], [3.942, 0.89, 25.569], [2.192, 8.631, 23.807], [7.461, 1.691, 22.009], [5.692, 6.107, 23.613], [2.495, 5.121, 21.612], [3.942, 2.265, 24.098], [9.192, 3.376, 23.809], [5.692, 4.849, 25.194], [7.439, 3.7, 25.624], [3.94, 7.516, 24.096], [0.431, 3.374, 19.844], [7.441, 8.948, 25.621], [4.232, 8.584, 20.418], [3.958, 2.029, 22.093], [0.443, 3.697, 25.624], [6.42, 0.092, 15.735], [5.693, 10.099, 25.198], [9.193, 8.627, 23.806], [0.439, 6.138, 25.574], [9.282, 0.917, 21.509], [3.962, 7.265, 21.927], [9.195, 6.1, 23.613], [2.183, 1.225, 21.442], [2.186, 6.104, 23.615], [3.942, 3.699, 25.624], [8.944, 7.319, 19.941], [0.074, 8.624, 20.261], [0.441, 7.51, 24.099], [3.615, 10.408, 20.895], [5.824, 5.904, 21.519], [7.315, 7.334, 17.829], [0.442, 8.947, 25.626], [7.441, 6.141, 25.566], [3.866, 10.019, 15.813], [2.191, 4.848, 25.197], [7.441, 2.263, 24.1], [0.237, 7.41, 21.902], [4.328, 4.636, 21.672], [0.442, 2.262, 24.098], [5.692, 3.382, 23.804], [9.16, 2.356, 19.947], [2.851, 7.036, 17.528], [0.211, 4.874, 21.107], [5.694, 0.856, 23.617], [9.192, 4.847, 25.198], [0.44, 0.888, 25.57], [7.486, 4.744, 20.949], [6.723, 2.776, 14.81], [2.03, 6.963, 18.86], [8.468, 4.894, 18.237], [4.509, 8.951, 18.355], [7.824, 5.176, 15.945], [0.41, 4.178, 18.015], [1.309, 1.437, 19.343], [10.166, 3.556, 15.424], [9.878, 7.416, 12.415], [7.471, 1.594, 15.77], [9.014, 1.078, 14.972], [0.174, 1.458, 17.109], [5.094, 6.218, 16.639], [2.991, 4.748, 16.372], [3.595, 7.557, 10.324], [0.876, 0.581, 18.126], [3.534, 6.094, 16.39], [3.368, 7.02, 15.166], [1.271, 10.221, 15.222], [10.364, 6.249, 16.214], [6.022, 4.589, 18.492], [2.537, 0.24, 15.91], [7.683, 2.333, 17.402], [4.414, 5.924, 13.017], [9.738, 4.773, 16.726], [6.8, 5.733, 17.329], [2.608, 5.822, 19.694], [6.931, 9.926, 18.222], [2.479, 1.736, 15.539], [5.339, 10.177, 17.324]]}, "structure_after_r2SCAN": {"cell_angstrom": [10.5, 10.5, 31.0], "elements": "O Si O O O O O O O O O O O Si Si Si O O Si Si O O O O Si Si O Si Si O Si O Si O O O O Si O Si Si O O O Si O O O O O Si O O O O O O O Si O Si O Si O O Si Si Si Si O O O O Hf O O O Hf O O O Hf O O Hf O O Hf Hf O O Hf O O O O Hf O O O O Hf Hf O Hf O Hf Hf O Hf O O O Hf O O Hf O O Hf O O O Hf Hf O Hf O O O O Hf Hf O O Hf O O O O O Hf O O O P O O O O O O O W O O O O O P P O O O O P O O W W O O O W", "tags": "100110001110111100110010000011100110110001111101011010011110000111001100121121222111221122211111122121222221211212221121221121112212211221112221111111111111111111111111111111", "positions_angstrom": [[7.64, 9.176, 12.397], [8.002, 7.991, 6.26], [7.133, 3.147, 7.631], [7.968, 6.518, 9.666], [1.219, 6.377, 10.781], [8.863, 3.274, 5.723], [6.727, 7.056, 5.874], [1.797, 2.548, 8.71], [2.132, 0.331, 17.475], [2.967, 8.394, 12.977], [1.676, 6.226, 13.332], [3.029, 1.208, 6.796], [-0.001, 10.086, 18.511], [6.304, 10.116, 12.014], [9.829, 3.456, 11.928], [3.132, 6.892, 13.503], [7.755, 9.486, 5.598], [6.931, 1.698, 5.374], [4.82, 5.032, 11.693], [3.406, 9.8, 12.286], [6.109, 5.636, 8.006], [7.339, 0.576, 7.735], [10.396, 3.406, 10.438], [2.779, 5.827, 8.612], [5.842, 5.8, 6.419], [6.678, 1.872, 8.502], [9.803, 2.257, 8.179], [6.895, 0.259, 6.176], [4.549, 8.961, 9.752], [2.213, 8.514, 19.637], [0.486, 6.286, 12.221], [10.271, 7.116, 8.391], [10.006, 3.238, 6.86], [2.157, 0.392, 12.605], [5.568, 3.588, 11.99], [5.298, 10.439, 6.178], [5.863, 5.767, 10.737], [6.822, 2.595, 11.605], [10.113, 4.796, 7.306], [2.876, 5.554, 7.012], [8.895, 7.682, 9.05], [6.991, 2.25, 10.034], [8.258, 3.22, 12.1], [5.883, 9.784, 10.518], [9.154, 8.834, 11.851], [0.179, 2.147, 12.774], [8.03, 8.326, 7.845], [3.386, 4.938, 10.947], [1.516, 6.285, 6.427], [4.92, 9.988, 12.92], [0.702, 0.676, 11.945], [4.183, 9.732, 8.344], [6.74, 1.16, 12.344], [0.881, 2.665, 6.211], [4.234, 6.1, 6.288], [9.209, 8.755, 10.234], [10.115, 10.07, 12.353], [3.45, 9.892, 10.712], [2.74, 6.241, 10.145], [3.01, 3.944, 6.819], [10.464, 6.344, 6.968], [6.355, 4.455, 5.604], [4.367, 0.51, 7.382], [10.224, 4.872, 12.537], [0.551, 0.966, 10.372], [6.355, 6.476, 9.366], [2.219, 2.569, 7.13], [7.271, 3.165, 6.018], [0.379, 2.263, 9.395], [5.653, 7.867, 9.114], [9.401, 7.14, 5.961], [5.075, 1.674, 8.284], [0.577, 10.462, 21.33], [9.104, 10.305, 25.176], [5.927, 9.853, 20.817], [0.261, 2.396, 21.956], [5.604, 8.842, 23.782], [9.024, 6.322, 21.464], [2.104, 1.065, 23.596], [2.105, 3.59, 23.784], [7.355, 1.099, 25.552], [7.238, 8.813, 19.618], [2.128, 3.517, 20.719], [5.667, 7.431, 19.93], [7.354, 7.723, 24.072], [3.853, 6.35, 25.544], [8.681, 9.99, 20.516], [0.318, 1.926, 14.976], [2.105, 10.307, 25.177], [3.856, 9.158, 25.604], [9.102, 1.059, 23.593], [5.472, 1.245, 21.416], [5.894, 2.381, 19.897], [0.479, 7.221, 18.701], [4.65, 1.432, 17.848], [7.324, 7.43, 22.023], [7.287, 3.543, 19.319], [3.855, 1.099, 25.547], [2.105, 8.84, 23.785], [7.372, 1.922, 22.001], [5.605, 6.316, 23.591], [2.392, 5.326, 21.593], [3.854, 2.474, 24.077], [9.104, 3.585, 23.788], [5.605, 5.059, 25.173], [7.351, 3.909, 25.602], [3.853, 7.726, 24.074], [0.334, 3.593, 19.802], [7.353, 9.157, 25.599], [4.156, 8.829, 20.383], [3.869, 2.264, 22.068], [0.356, 3.906, 25.602], [6.251, 0.426, 15.701], [5.605, 10.308, 25.176], [9.106, 8.836, 23.784], [0.352, 6.347, 25.552], [9.184, 1.164, 21.479], [3.901, 7.536, 21.908], [9.108, 6.309, 23.591], [2.098, 1.453, 21.404], [2.099, 6.314, 23.594], [3.855, 3.909, 25.602], [8.852, 7.576, 19.925], [-0.006, 8.857, 20.232], [0.354, 7.72, 24.078], [3.54, 10.654, 20.855], [5.737, 6.151, 21.482], [7.274, 7.608, 17.8], [0.355, 9.156, 25.604], [7.354, 6.35, 25.544], [3.741, 10.227, 15.798], [2.104, 5.058, 25.175], [7.353, 2.472, 24.078], [0.154, 7.631, 21.877], [4.229, 4.894, 21.681], [0.355, 2.471, 24.076], [5.604, 3.592, 23.782], [9.056, 2.609, 19.928], [2.796, 7.228, 17.513], [0.098, 5.093, 21.061], [5.607, 1.066, 23.595], [9.105, 5.057, 25.176], [0.352, 1.097, 25.548], [7.399, 5.001, 20.905], [6.662, 3.077, 14.742], [1.961, 7.188, 18.835], [8.411, 5.161, 18.193], [4.424, 9.185, 18.32], [7.832, 5.471, 15.893], [0.313, 4.402, 17.984], [1.199, 1.659, 19.318], [10.116, 3.771, 15.388], [9.87, 7.466, 12.423], [7.36, 1.878, 15.715], [8.901, 1.303, 14.96], [0.056, 1.681, 17.088], [5.076, 6.494, 16.607], [3.07, 4.88, 16.522], [3.591, 7.576, 10.327], [0.765, 0.804, 18.093], [3.52, 6.256, 16.411], [3.274, 7.081, 15.146], [1.145, 10.4, 15.211], [10.425, 6.456, 16.159], [5.966, 4.902, 18.474], [2.406, 0.438, 15.88], [7.574, 2.622, 17.352], [4.398, 5.966, 13.025], [9.695, 5.023, 16.657], [6.785, 6.004, 17.29], [2.528, 6.061, 19.698], [6.824, 10.21, 18.172], [2.362, 1.926, 15.494], [5.206, 10.441, 17.289]]}, "run_times": ["melt and quench of 2 cells with the learned potential PET-MAD, 64 runs (174 atoms): 2,220 to 6,675 s each on 4 vCPUs (AMD EPYC, Intel Xeon).", "r²SCAN relaxation, 128 runs (174 atoms): 137 to 687 s each on 16 vCPUs (AMD EPYC, Intel Xeon).", "HSE06 single point, 4 runs (174 atoms): 412 to 804 s each on 16 vCPUs (AMD EPYC, Intel Xeon)."]}